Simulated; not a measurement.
{"series": "The ions of IrOₙBr, in the gas", "what_changes": "the number of O ligands, n", "about": "These values are gathered from the members' own records, and the series may have further members that aren't given here. A pair of members is compared in the methods that have both. The methods disagree on it if two put it in opposite orders, each by more than any stated margin, and it's otherwise too close to tell if one is within that margin. Signs are counted likewise. A percentage is null where the mean size is within the margin. Agreement between methods doesn't show that they're right.", "quantities": [{"quantity": "the vertical ionisation energy, in eV", "methods_and_checks": ["Single points in PySCF, in a triple-zeta basis with diffuse functions (quadruple zeta for CCSD(T)), on ωB97X-D3(BJ) structures, with a shared spin–orbit shift and, unless the value is vertical, zero-point energy. A member may never have been made. The check that follows covers only the members that are marked as within it. On 24 measured vertical ionisation energies of transition metals' compounds (d⁰ and d¹⁰ halides and oxides, metallocenes and two carbonyls), ωB97M-V is off by a mean of 0.22 eV (2.3%), which passes the limit of 5% that was set beforehand, as do its trends."], "members": [{"member": "IrBr", "ωB97M-V": 8.92, "PBE0-D3(BJ)": 8.79, "r²SCAN-D4": 8.85, "B2GP-PLYP-D3(BJ)": 8.88, "CCSD(T)": 8.75}, {"member": "IrOBr", "note": "In the reference determinant of CCSD(T), IrOBr⁺ at the neutral's structure is a mixture of spins (⟨S²⟩ is 0.92, against 0.75 for a pure doublet), which makes CCSD(T) less sure. In the reference determinant of CCSD(T), IrOBr is a mixture of spins (⟨S²⟩ is 0.41, against 0.00 for a pure singlet), which makes CCSD(T) less sure.", "ωB97M-V": 9.92, "PBE0-D3(BJ)": 9.77, "r²SCAN-D4": 9.73, "B2GP-PLYP-D3(BJ)": 9.76, "CCSD(T)": 9.86}, {"member": "IrO2Br", "ωB97M-V": 10.43, "PBE0-D3(BJ)": 10.22, "r²SCAN-D4": 9.97, "B2GP-PLYP-D3(BJ)": 10.08, "CCSD(T)": 10.2}], "agreement": {"margin": 0.05, "all methods": {"on_each_member's_sign": {"agree": 3, "disagree": 0}, "on_each_pair's_order": {"agree": 3, "disagree": 0}}, "PBE0-D3(BJ) against ωB97M-V": {"on_each_member's_sign": {"agree": 3, "disagree": 0}, "on_each_pair's_order": {"agree": 3, "disagree": 0}, "mean_difference": -0.163, "mean_absolute_difference_as_percent_of_the_mean_size": 1.7, "mean_absolute_difference_in_changes_between_members_as_percent_of_their_mean_size": 5.3}, "r²SCAN-D4 against ωB97M-V": {"on_each_member's_sign": {"agree": 3, "disagree": 0}, "on_each_pair's_order": {"agree": 3, "disagree": 0}, "mean_difference": -0.24, "mean_absolute_difference_as_percent_of_the_mean_size": 2.5, "mean_absolute_difference_in_changes_between_members_as_percent_of_their_mean_size": 25.8}, "B2GP-PLYP-D3(BJ) against ωB97M-V": {"on_each_member's_sign": {"agree": 3, "disagree": 0}, "on_each_pair's_order": {"agree": 3, "disagree": 0}, "mean_difference": -0.183, "mean_absolute_difference_as_percent_of_the_mean_size": 1.9, "mean_absolute_difference_in_changes_between_members_as_percent_of_their_mean_size": 20.5}, "CCSD(T) against ωB97M-V": {"on_each_member's_sign": {"agree": 3, "disagree": 0}, "on_each_pair's_order": {"agree": 3, "disagree": 0}, "mean_difference": -0.153, "mean_absolute_difference_as_percent_of_the_mean_size": 1.6, "mean_absolute_difference_in_changes_between_members_as_percent_of_their_mean_size": 11.3}}}, {"quantity": "the adiabatic ionisation energy, in eV", "methods_and_checks": ["Single points in PySCF, in a triple-zeta basis with diffuse functions (quadruple zeta for CCSD(T)), on ωB97X-D3(BJ) structures, with a shared spin–orbit shift and, unless the value is vertical, zero-point energy. A member may never have been made. Each ion has the lowest form that any start reached. Other isomers weren't searched for, and may lie lower. The check that follows covers only the members that are marked as within it. On 23 measured adiabatic ionisation energies of transition metals' compounds (small oxides, carbonyls, Cp compounds and three monofluorides), ωB97M-V is off by a mean of 0.22 eV (2.9%), which passes the limit of 5% that was set beforehand, as do its trends."], "members": [{"member": "IrBr", "ωB97M-V": 8.9, "PBE0-D3(BJ)": 8.8, "r²SCAN-D4": 8.78, "B2GP-PLYP-D3(BJ)": 8.84, "CCSD(T)": 8.81}, {"member": "IrOBr", "note": "In B2GP-PLYP-D3(BJ) the adiabatic ionisation energy is above the vertical one, by up to 0.16 eV in electronic energy, which a method's own lowest structures and states couldn't give. These are single points on ωB97X-D3(BJ)'s, so at least one of the two values is poor there. In the reference determinant of CCSD(T), IrOBr is a mixture of spins (⟨S²⟩ is 0.41, against 0.00 for a pure singlet), which makes CCSD(T) less sure. Its own record has more doubts.", "ωB97M-V": 9.82, "PBE0-D3(BJ)": 9.68, "r²SCAN-D4": 9.63, "B2GP-PLYP-D3(BJ)": 9.92, "CCSD(T)": 9.86}, {"member": "IrO2Br", "ωB97M-V": 10.27, "PBE0-D3(BJ)": 10.07, "r²SCAN-D4": 9.83, "B2GP-PLYP-D3(BJ)": 10.06, "CCSD(T)": 10.14}], "agreement": {"margin": 0.05, "all methods": {"on_each_member's_sign": {"agree": 3, "disagree": 0}, "on_each_pair's_order": {"agree": 3, "disagree": 0}}, "PBE0-D3(BJ) against ωB97M-V": {"on_each_member's_sign": {"agree": 3, "disagree": 0}, "on_each_pair's_order": {"agree": 3, "disagree": 0}, "mean_difference": -0.147, "mean_absolute_difference_as_percent_of_the_mean_size": 1.5, "mean_absolute_difference_in_changes_between_members_as_percent_of_their_mean_size": 7.3}, "r²SCAN-D4 against ωB97M-V": {"on_each_member's_sign": {"agree": 3, "disagree": 0}, "on_each_pair's_order": {"agree": 3, "disagree": 0}, "mean_difference": -0.25, "mean_absolute_difference_as_percent_of_the_mean_size": 2.6, "mean_absolute_difference_in_changes_between_members_as_percent_of_their_mean_size": 23.4}, "B2GP-PLYP-D3(BJ) against ωB97M-V": {"on_each_member's_sign": {"agree": 3, "disagree": 0}, "on_each_pair's_order": {"agree": 3, "disagree": 0}, "mean_difference": -0.0567, "mean_absolute_difference_as_percent_of_the_mean_size": 1.3, "mean_absolute_difference_in_changes_between_members_as_percent_of_their_mean_size": 22.6}, "CCSD(T) against ωB97M-V": {"on_each_member's_sign": {"agree": 3, "disagree": 0}, "on_each_pair's_order": {"agree": 3, "disagree": 0}, "mean_difference": -0.06, "mean_absolute_difference_as_percent_of_the_mean_size": 0.9, "mean_absolute_difference_in_changes_between_members_as_percent_of_their_mean_size": 12.4}}}, {"quantity": "the adiabatic electron affinity, in eV", "methods_and_checks": ["Single points in PySCF, in a triple-zeta basis with diffuse functions (quadruple zeta for CCSD(T)), on ωB97X-D3(BJ) structures, with a shared spin–orbit shift and, unless the value is vertical, zero-point energy. A member may never have been made. Each ion has the lowest form that any start reached. Other isomers weren't searched for, and may lie lower. The check that follows covers only the members that are marked as within it. On 36 measured adiabatic electron affinities of transition metals' compounds (mostly oxides and carbonyls, with only two halides), ωB97M-V is off by a mean of 0.20 eV (9.8%), which passes the limit of 12% that was set beforehand, as do its trends."], "members": [{"member": "IrBr", "note": "The spin–orbit shift, which is only rough for a transition metal's ions, is 0.11 eV for this value. The doublet of IrBr⁻ lies too close to its quartet to be sure of its spin.", "ωB97M-V": 1.83, "PBE0-D3(BJ)": 1.92, "r²SCAN-D4": 2.03, "B2GP-PLYP-D3(BJ)": 1.94, "CCSD(T)": 2.05}, {"member": "IrOBr", "note": "In the reference determinant of CCSD(T), IrOBr is a mixture of spins (⟨S²⟩ is 0.41, against 0.00 for a pure singlet), which makes CCSD(T) less sure. The quartet of IrOBr⁻ lies too close to its doublet to be sure of its spin. Its own record has more doubts.", "ωB97M-V": 2.73, "PBE0-D3(BJ)": 2.68, "r²SCAN-D4": 2.61, "B2GP-PLYP-D3(BJ)": 2.42, "CCSD(T)": 2.64}, {"member": "IrO2Br", "ωB97M-V": 2.74, "PBE0-D3(BJ)": 2.63, "r²SCAN-D4": 2.52, "B2GP-PLYP-D3(BJ)": 2.34, "CCSD(T)": 2.48}], "agreement": {"margin": 0.05, "all methods": {"on_each_member's_sign": {"agree": 3, "disagree": 0}, "on_each_pair's_order": {"agree": 2, "disagree": 0, "too_close_to_tell": 1}}, "PBE0-D3(BJ) against ωB97M-V": {"on_each_member's_sign": {"agree": 3, "disagree": 0}, "on_each_pair's_order": {"agree": 2, "disagree": 0, "too_close_to_tell": 1}, "mean_difference": -0.0233, "mean_absolute_difference_as_percent_of_the_mean_size": 3.4, "mean_absolute_difference_in_changes_between_members_as_percent_of_their_mean_size": 22.0}, "r²SCAN-D4 against ωB97M-V": {"on_each_member's_sign": {"agree": 3, "disagree": 0}, "on_each_pair's_order": {"agree": 2, "disagree": 0, "too_close_to_tell": 1}, "mean_difference": -0.0467, "mean_absolute_difference_as_percent_of_the_mean_size": 7.4, "mean_absolute_difference_in_changes_between_members_as_percent_of_their_mean_size": 46.2}, "B2GP-PLYP-D3(BJ) against ωB97M-V": {"on_each_member's_sign": {"agree": 3, "disagree": 0}, "on_each_pair's_order": {"agree": 2, "disagree": 0, "too_close_to_tell": 1}, "mean_difference": -0.2, "mean_absolute_difference_as_percent_of_the_mean_size": 11.2, "mean_absolute_difference_in_changes_between_members_as_percent_of_their_mean_size": 56.0}, "CCSD(T) against ωB97M-V": {"on_each_member's_sign": {"agree": 3, "disagree": 0}, "on_each_pair's_order": {"agree": 2, "disagree": 0, "too_close_to_tell": 1}, "mean_difference": -0.0433, "mean_absolute_difference_as_percent_of_the_mean_size": 7.8, "mean_absolute_difference_in_changes_between_members_as_percent_of_their_mean_size": 52.7}}}, {"quantity": "the peak of the total cross section for ionisation by electrons, in Å²", "methods_and_checks": ["The binary-encounter-Bethe (BEB) model, on PySCF's Hartree–Fock orbitals with its threshold moved to DFT's ionisation energy, or on G₀W₀'s levels from ωB97X-D3(BJ). Both have core potentials beyond Ne. On 1 measured peak cross section of a transition metal's compound, BEB on Hartree–Fock's levels is off by 0.30 Å² (2.0%), but that is too few to judge."], "members": [{"member": "IrBr", "BEB on Hartree–Fock's levels": 10.4, "BEB on G₀W₀'s levels": 11.9}, {"member": "IrOBr", "note": "In the reference determinant of CCSD(T), IrOBr is a mixture of spins (⟨S²⟩ is 0.41, against 0.00 for a pure singlet), which makes CCSD(T) less sure.", "BEB on Hartree–Fock's levels": 9.78, "BEB on G₀W₀'s levels": 11.4}, {"member": "IrO2Br", "BEB on Hartree–Fock's levels": 10.1, "BEB on G₀W₀'s levels": 12.0}], "agreement": {"BEB on G₀W₀'s levels against BEB on Hartree–Fock's levels": {"on_each_member's_sign": {"agree": 3, "disagree": 0}, "on_each_pair's_order": {"agree": 2, "disagree": 1}, "mean_difference": 1.67, "mean_absolute_difference_as_percent_of_the_mean_size": 16.6, "mean_absolute_difference_in_changes_between_members_as_percent_of_their_mean_size": 64.5}}}, {"quantity": "the mean static electronic polarisability, in Å³", "methods_and_checks": ["ωB97M-V without its VV10 term, in PySCF, with all electrons in x2c-TZVPPall and diffuse functions. The polarisability is the electronic part alone, from the dipole in small static fields. The check that follows covers only the members that are marked as within it. On 16 measured polarisabilities (of hydrides, halides, three metallocenes and OsO4), ωB97M-V is off by a mean of 0.31 Å³ (3.6%), which passes the limit of 6% that was set beforehand, as do its trends."], "members": [{"member": "IrBr", "ωB97M-V": 9.34}, {"member": "IrOBr", "note": "In the reference determinant of CCSD(T), IrOBr is a mixture of spins (⟨S²⟩ is 0.41, against 0.00 for a pure singlet), which makes CCSD(T) less sure.", "ωB97M-V": 9.47}, {"member": "IrO2Br", "ωB97M-V": 9.38}]}]}